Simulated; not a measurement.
{"formula": "Y3ONS2", "space_group": "C2/m", "property": "point defect", "of": {"defect": "C on O's site"}, "method": {"name": "r²SCAN supercell at one k-point, searched from several starting structures in PBEsol, relaxed in VASP, given its energies by single points in our DFT code, corrected for its size, and set against HSE06's band edges", "program": "VASP 6.6.1 for the supercells' structures, with our DFT code for their energies, our DFT code for the band edges and the permittivity, and pydefect 0.10.1 for the correction", "known_error": "Twenty-four acceptors' levels were 0.26 eV from measured ones on average, and mostly too deep; formation energies were 0.5 eV off for Schottky and Frenkel pairs, nearly all in halides, and a like calculation of neutral oxygen vacancies was 0.8 eV off. All those tests but the oxygen vacancies' had VASP's energies for the supercells, and not our DFT code's. The cells weren't relaxed again in our DFT code, which would usually change the energies only slightly. A capture's relaxation and emission peak are more sensitive to that."}, "notes": ["Charges from +4 to −2 were calculated, in a supercell of 56 atoms whose images lie 9.5 Å apart. There, at one mean-value k-point, away from Γ, VASP relaxed 25 defect structures with PBEsol, and then, with r²SCAN, the best at each charge that the defect held. A relaxation stops, often at its first step in the second functional, once it is predicted to gain under 4 meV more in the first or 8 meV in the second, and that gain is counted. One that runs out of steps may have up to 50 meV left. The size correction (after Kumagai and Oba) uses a static permittivity of 12.4 to 14.9 by axis.", "The remaining notes are on the crystal's structure and ground state.", "The gap in r²SCAN is typically 20 to 30% too narrow, by our tests."], "values": {"host_band_gap_eV": 3.24, "stable_charges": [4, 3, -1, -2], "further_charges_may_be_stable": true, "transition_levels": [{"charges": "+4/+3", "above_valence_band_eV": 1.15, "below_conduction_band_eV": 2.09}, {"charges": "+3/-1", "above_valence_band_eV": 2.03, "below_conduction_band_eV": 1.21}, {"charges": "-1/-2", "above_valence_band_eV": 2.61, "below_conduction_band_eV": 0.63}], "formation_energy_with_fermi_level_at_valence_band_top_eV": {"+4": -3.99, "+3": -2.84, "+1": 1.64, "0": 3.42, "-1": 5.27, "-2": 7.88}, "formation_energy_with_fermi_level_in_mid_gap_eV": 2.01, "growth_for_these_energies": {"favours_the_defect": "most", "chemical_potentials_from_elements_at_0_K_eV": {"C": 0.0, "O": -5.63}, "in_equilibrium_with": ["the phases into which the crystal would decompose, in its place", "elemental C", "solid Y₄N₂S₃ from the Materials Project", "solid Y₂O₂S from the Materials Project", "solid YN from the Materials Project", "solid Y₃CS₂ (structure by analogy)"]}, "unpaired_electrons": {"+4": 0, "+3": 1, "-1": 1, "-2": 0}}, "structure": {"cell": {"a": 15.134, "b": 3.825, "c": 9.522, "beta": 99.54}, "sites": [["Y", "4i", 0.0524, 0, 0.2625], ["Y", "4i", 0.1967, 0, 0.672], ["Y", "4i", 0.3895, 0, 0.0555], ["O", "4i", 0.4599, 0, 0.8613], ["N", "4i", 0.0951, 0, 0.8055], ["S", "4i", 0.2152, 0, 0.1519], ["S", "4i", 0.3648, 0, 0.5302]], "relaxed_in": "r²SCAN", "starting_structure": "a calculated one, made by putting other elements into a structure from the Materials Project or the Crystallography Open Database and relaxing it with the learned potential PET-OMat"}, "ground_state": {"method": "r²SCAN", "program": "our DFT code", "energy_above_hull_meV_per_atom": 7, "magnetic_order": "none"}, "notes_on_the_results": {"notes": ["Aligned by the mean electrostatic potential, HSE06's valence-band top lies 0.49 eV below r²SCAN's, and its conduction-band bottom 0.16 eV above r²SCAN's, whose gap is 2.59 eV with the supercell's settings. Unless it is said below, a deep level stays put while those edges move, so its depth changes by that edge's shift.", "The formation energies and levels are from single points in our DFT code with r²SCAN, at the same k-point, on the structures that VASP relaxed: the perfect cell's and the defect's at charges of +4, +3, +2, +1, 0, −1 and −2. The elements' energies are our DFT code's too, as the chemical potentials are. The structures, the spins, the orbitals that decide which states count and the relaxation that follows a capture are VASP's. So are r²SCAN's own gap and band edges above.", "The level (+3/−1) takes more than one electron at once (negative U), and there the charge +2 lies 1.05 eV higher, +1 lies 0.42 eV higher and 0 lies 0.18 eV higher.", "At a charge of −2, it has 4 Y at 2.20 to 2.26 Å and 1 O at 2.85 Å, where O had 4 Y at 2.24 to 2.29 Å and 1 O at 2.72 Å. At a charge of −1, with one unpaired electron and 78% of the atoms' spin on one C and one Y, it has 4 Y at 2.30 Å and 1 O at 2.84 Å, where O had 4 Y at 2.24 to 2.29 Å and 1 O at 2.72 Å. At a charge of +3, with one unpaired electron and 69% of the atoms' spin on one C and two Y, it has 1 N at 1.25 Å and 2 Y at 2.35 Å, where O had 4 Y at 2.24 to 2.29 Å and 1 O at 2.72 Å (of which 2 Y are now 2.75 to 3.59 Å away and 1 O is now 3.09 Å away), and lies 1.3 Å off the site. At a charge of +4, it has 1 N at 1.21 Å, where O had 4 Y at 2.24 to 2.29 Å and 1 O at 2.72 Å (of which 4 Y are now 2.49 to 3.97 Å away and 1 O is now 3.35 Å away), and lies 1.5 Å off the site, and one N atom has moved 0.8 Å off its site.", "These energies put the crystal 7 meV per atom above its competing phases of other formulas, which is within the functional's error, so it is taken as level with them, which narrows the chemical potentials' range or fixes them.", "With the Fermi level at the valence-band top, the formation energy is 0.24 eV at a charge of +2. By these runs that charge is never stable.", "N₂ and O₂ are taken as no richer than at 1000 K and 1 bar, and all else is at 0 K. With the Fermi level less than 1.00 eV above the valence-band top its energy is below zero, so it would form until it had pushed the Fermi level back.", "The size correction reaches 2.0 eV, so the energy at a charge of +4 is less sure. No charge more positive than +4 was calculated, though it may reach one, so a level may be missing, and the formation energy too high. Each charge's spin was chosen at a k-point that splits degenerate levels, and in PBEsol unless another came close there, so a higher one may be the true one. Only the nearest neighbours are listed, so longer bonds may be left out. HSE06 often makes so wide a gap too narrow, by a few tenths of an eV or, in the widest, by over 2 eV, so levels may lie further from one edge or both than is given, and one just inside the true gap may be missed. The edges' error also passes into the formation energies of charged states, and of those with a shallow or localised carrier.", "With two or more holes, this defect may have a lower structure than the search found, since the atoms around it can then bond or move in more ways than were tried. So the values that this is likeliest to change aren't given, and the others are for the structures that were found."]}, "run_times": {"this_property": ["Our DFT code, r²SCAN single point (14 atoms, 36 k-points): 8 s on 4 vCPUs (AMD EPYC).", "Our DFT code, HSE06 single point with band energies (14 atoms, 36 k-points, bands at 3 k-points): 80 s on 16 vCPUs (AMD EPYC).", "Our DFT code, r²SCAN single point with band energies (14 atoms, 81 k-points, bands at 4 k-points): 13 s on 4 vCPUs (AMD EPYC).", "Our DFT code, r²SCAN DFPT Γ-point phonons, permittivity and Born charges with their ground state (14 atoms, 60 k-points, further k-points of its own for the field's response): 60 s on 16 vCPUs (AMD EPYC).", "pydefect, finite-size charge corrections, 27 runs: 2 to 3 s each on 4 vCPUs, summing to 65 s.", "Our DFT code, r²SCAN single point, 8 runs (56 atoms, 1 k-point): from 18 s (charged cell) to 47 s (spin-polarised) on 4 vCPUs (Intel Xeon), summing to 4.7 min.", "Its runs, timed or not, include those on the perfect crystal, and any on an element, but not those behind its hull of competing phases."]}}